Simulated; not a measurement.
{"formula": "Ni(NO3)2·6H2O", "space_group": "P-1", "property": "relaxed structure and formation energy", "method": {"name": "r²SCAN+U+rVV10 (U = 2.4 eV on Ni)", "program": "dft", "known_error": "On molecular and organic crystals with hydrogen in our tests, none with a Hubbard U, it put 14 formation energies 0.1 eV per atom below their measured enthalpies, and made volumes 5% too small, on average. Its competing phases and elements may have used any of our builds. Put on one zero, their energies agreed within 0.13 meV per atom in nine of ten, but about one magnetic run in fifty ended in another state."}, "notes": ["The hull is built from a list of measured and predicted phases of these elements, in the same method. Most of those were relaxed by a learned potential and then loosely by DFT, which in a few left the potential's cell as it was.", "The energies of the metals with a U, and of O₂, F₂ and Cl₂, each have a shift that is fitted to measured formation enthalpies.", "The formation energy leaves out zero-point energy, which matters with so much hydrogen.", "A label such as N1 counts that element's sites, in the structure's order.", "The formation energy is relative to N₂ molecules, H₂ molecules, Ni's fitted energy and O₂'s fitted energy.", "In our tests on oxides of divalent Mn or Ni, the gap in r²SCAN with a U was mostly too narrow, by up to 1.8 eV.", "r²SCAN+U+rVV10 can choose the wrong magnetic order, or give one to a crystal that really has none."], "caution": "Some of these results are doubtful; see the notes after them.", "values": {"formation_energy_eV_per_atom": -0.944, "energy_above_hull_meV_per_atom": 0, "band_gap_eV": 3.56, "gap_is_direct": false, "least_direct_gap_eV": 3.63, "density_g_per_cm3": 2.19, "volume_Å3_per_atom": 8.17, "magnetic_order": "antiferromagnetic", "kind_of_order_is_decided_in_this_method": false, "net_moment_μB_per_formula_unit": 0.0, "dimensions_of_bonding": 0, "is_polar": false, "nearest_neighbours_Å": {"H–O": 0.97, "N–O": 1.24, "Ni–O": 2.02}, "neighbours": {"N1 and N2": "3 O at 1.24 to 1.27 Å", "H1 and H10": "1 O at 0.98 Å, facing 1 O at 1.74 Å (O–H···O 167 to 177°)", "H2, H4, H5, H6, H7, H8, H9, H11 and H12": "1 O at 0.98 to 0.99 Å, facing 1 O at 1.75 to 1.92 Å (O–H···O 166 to 177°)", "H3": "1 O at 0.97 Å, facing 1 O at 2.04 Å (O–H···O 155°)", "Ni": "6 O at 2.02 to 2.09 Å [NiO₆ octahedron, angles 84 to 94°]", "O1, O7, O8, O9, O10 and O11": "2 H at 0.97 to 0.99 Å (105 to 108° apart) and 1 Ni at 2.02 to 2.09 Å", "O2, O3, O4, O5, O6 and O12": "1 N at 1.24 to 1.27 Å"}, "lowest_mixture_of_other_formulas": [{"formula": "Ni(NO3)2·4H2O", "space_group": "P-1", "share_of_atoms": 0.778, "formation_energy_eV_per_atom": -0.898, "structure_is_from": "Alexandria"}, {"formula": "H2O", "space_group": "R-3", "share_of_atoms": 0.222, "formation_energy_eV_per_atom": -1.085, "structure_is_from": "the Materials Project"}], "energy_above_that_mixture_meV_per_atom": -5}, "measured": ["Measured at 295 K: a = 5.806 Å, b = 7.702 Å, c = 11.686 Å, α = 105.84°, β = 98.45° and γ = 102.20° (Breternitz et al., Journal of Crystal Growth, 2014; COD 1518684). The relaxed volume is 8.0% smaller. In the measured cell, the relaxed fractional coordinates put every atom but H within 0.18 Å of its measured place, and every H within 0.36 Å. A measured place of H is often rough, above all where it was found with X-rays, which hardly see H and put it too near the atom that it is bonded to.", "The calculation began from the structure of COD 2106177 (Bigoli et al., Acta Crystallographica B 27, 1427, 1971).", "Measured: density 2.05 g/cm³ (triclinic, 298 K).", "Measured: formation enthalpy -2223 kJ/mol for Ni(NO3)2(H2O)6 (298 K).", "Measured: formation enthalpy -2223.4 kJ/mol for Ni(NO3)2(H2O)6 (298 K).", "Measured: volume 8.88 Å³/atom (295 K, diffraction).", "Measured: volume 8.88 Å³/atom (diffraction)."], "structure": {"cell": {"a": 5.652, "b": 7.597, "c": 11.163, "alpha": 107.13, "beta": 97.64, "gamma": 100.55}, "sites": [["N", "2i", 0.0634, 0.2617, 0.3882], ["N", "2i", 0.2859, 0.0543, 0.1277], ["H", "2i", 0.1126, 0.1517, 0.887], ["H", "2i", 0.1039, 0.8774, 0.3328], ["H", "2i", 0.0857, 0.719, 0.3957], ["H", "2i", 0.2431, 0.4007, 0.1328], ["H", "2i", 0.2731, 0.566, 0.9857], ["H", "2i", 0.1875, 0.5996, 0.1921], ["H", "2i", 0.325, 0.013, 0.621], ["H", "2i", 0.3406, 0.691, 0.8997], ["H", "2i", 0.299, 0.601, 0.6343], ["H", "2i", 0.3586, 0.0824, 0.8707], ["H", "2i", 0.3603, 0.1523, 0.5445], ["H", "2i", 0.4461, 0.4528, 0.3623], ["Ni", "2i", 0.338, 0.3546, 0.7667], ["O", "2i", 0.0358, 0.743, 0.3164], ["O", "2i", 0.1504, 0.7783, 0.5892], ["O", "2i", 0.1329, 0.413, 0.3686], ["O", "2i", 0.1452, 0.1611, 0.1223], ["O", "2i", 0.2043, 0.888, 0.1233], ["O", "2i", 0.2012, 0.1496, 0.3868], ["O", "2i", 0.2478, 0.5675, 0.8975], ["O", "2i", 0.2843, 0.1919, 0.8797], ["O", "2i", 0.2981, 0.5364, 0.1441], ["O", "2i", 0.3812, 0.5003, 0.6394], ["O", "2i", 0.4197, 0.1376, 0.6262], ["O", "2i", 0.4851, 0.8881, 0.8616]], "relaxed_in": "r²SCAN+U+rVV10 (U = 2.4 eV on Ni)", "before_relaxation": {"source": "a measured one from the Crystallography Open Database", "space_group": "P-1", "cell": {"a": 5.817, "b": 7.694, "c": 11.664, "alpha": 105.82, "beta": 98.02, "gamma": 102.4}, "sites": [["N", "2i", 0.0819, 0.2626, 0.3919], ["N", "2i", 0.2918, 0.0477, 0.127], ["H", "2i", 0.0833, 0.15, 0.8833], ["H", "2i", 0.1172, 0.8008, 0.2655], ["H", "2i", 0.1344, 0.7505, 0.3861], ["H", "2i", 0.193, 0.433, 0.135], ["H", "2i", 0.2033, 0.53, 0.96], ["H", "2i", 0.2733, 0.6516, 0.1283], ["H", "2i", 0.2833, 0.027, 0.625], ["H", "2i", 0.2897, 0.688, 0.8847], ["H", "2i", 0.3366, 0.6253, 0.6549], ["H", "2i", 0.3416, 0.075, 0.8583], ["H", "2i", 0.357, 0.1908, 0.582], ["H", "2i", 0.4633, 0.455, 0.355], ["Ni", "2i", 0.3281, 0.3575, 0.7675], ["O", "2i", 0.0389, 0.7376, 0.3149], ["O", "2i", 0.1328, 0.7798, 0.5904], ["O", "2i", 0.1521, 0.4103, 0.3717], ["O", "2i", 0.1656, 0.1557, 0.1234], ["O", "2i", 0.2087, 0.8854, 0.1243], ["O", "2i", 0.2123, 0.1552, 0.3965], ["O", "2i", 0.2495, 0.5662, 0.8962], ["O", "2i", 0.2769, 0.1904, 0.8738], ["O", "2i", 0.3118, 0.5336, 0.1448], ["O", "2i", 0.3683, 0.5118, 0.6504], ["O", "2i", 0.4039, 0.148, 0.6345], ["O", "2i", 0.4803, 0.8952, 0.8648]]}}, "notes_on_the_results": {"notes": ["DFT reaches this structure both by itself and after a learned potential has taken the relaxation's first steps. No distortion of lower symmetry was looked for, except any that an order of spins or orbitals brings, so the crystal may be unstable against one.", "The lowest orders that were compared lie within 1 meV per magnetic atom of each other, so in this method the crystal would order only below about 10 K, if at all, unless other pairs of spins couple more strongly.", "Its volume ends 8% smaller than in the measured structure from which it began. The calculation leaves out thermal and zero-point expansion.", "The strongest bonds, judged by their lengths, form separate NiO₆H₁₂ and NO₃ groups, and the shortest contact between those is H–O at 1.74 Å. Between atoms other than H it is O–O at 2.71 Å.", "The relaxed crystal is itself among the listed phases, one from the Materials Project, and the Materials Project or the COD lists a sample in its space group.", "The magnetic order is undecided, since the lowest states are too close to rank with confidence.", "Occupations of the d shells' natural orbitals, out of 1 for each spin, with U = 2.4 eV on Ni: Ni, majority 1.00 × 5 and minority 1.00 × 3, 0.13, 0.12.", "The band gap is indirect, from the zone-boundary point k = (0, 0, 0.5) to the zone-boundary point k = (0, 0.5, 0). The least direct gap lies at a point near k = (0.02, 0.29, 0.07). Here k is in the reciprocal axes of the conventional cell."]}, "run_times": {"relaxation_and_ground_state": ["The learned potential PET-OMat, first guess at the structure, which DFT may not use (54 atoms): 22 s on 4 vCPUs (AMD EPYC).", "r²SCAN+U+rVV10 single point, 24 runs: from 5 s (54 atoms, 18 k-points, light settings) to 24 s (108 atoms, 12 k-points, spin-polarised, light settings) on 16 vCPUs, summing to 5.2 min.", "r²SCAN+U+rVV10 relaxation, 5 runs (54 atoms, spin-polarised): from 24 s (24 k-points, 2 steps) to 92 s (105 k-points, 2 steps) on 16 vCPUs, summing to 4.3 min.", "r²SCAN+U+rVV10 single point with band energies, 2 runs (54 atoms, 105 k-points, spin-polarised): 2.2 min (bands at 61 k-points) and 2.8 min (bands at 114 k-points) on 16 vCPUs (Intel Xeon).", "Together these used 3.9 vCPU-hours."]}}